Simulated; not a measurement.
{"material": "amorphous Hf₈₉Zr₁₁ oxide", "family": "amorphous high-κ oxides", "design": {"base": "Hf", "second": "Zr", "second_percent": 11, "third": null, "third_percent": 0, "fourth": null, "fourth_percent": 0, "nitrogen": 0}, "nominal_atomic_percent": {"Hf": 29.67, "O": 66.67, "Zr": 3.67}, "method": "One cell of this glass, which learned potentials quenched from the melt and DFT then relaxed. One cell's values scatter about the glass's. Springs kept the hot anions from pairing. So fast a quench leaves more disorder than a real glass has, and the composition may really crystallise or unmix. VASP then calculated the cells in r²SCAN+rVV10 at one k-point, without spin. A cell counts as relaxed if no force is over 0.15 eV/Å. A learned potential proposes how the ions follow a strain or a field, and directions in which it slides are pinned. That can leave one cell's modulus a fifth too high. The moduli are Voigt's averages, an upper bound. Neighbours are counted within 1.32 times the cation's usual distance to its three nearest anions, and their means are over the cations. The mean bond length averages each kind of bond's median. The formation energy is from the elements' crystals and molecules, whose runs had their own cutoff and k-meshes, with no correction. The electrons' responses are plain r²SCAN's. The spectrum is of independent electrons on a finer mesh, with the empty bands raised by HSE06's shift. Tauc's line is fitted where α is 30,000 to 200,000 per cm, and no gap is given where it ends well below the cells' lowest transitions. The index is at 633 nm, from ε∞ in a finite field, with that spectrum's dispersion.", "check_against_measurements": {"summary": "Against measurements on dense films and bulk glasses of oxides and oxynitrides, this method's mean error, and its root-mean-square error in a change, were: density 1% low and 5% (45 cases); Young's modulus 18% low and 21% (29 cases); index 1% high and 3% (34 cases); dielectric constant κ 3% low and 37% (76 cases); Tauc gap 13% low and 23% (31 cases, and 1 with no value). Over amorphous materials of all sorts, they were 1% high and 2% for 50 bond lengths, and 1% high and 13% for 53 coordination numbers. No formation energy or thermal conductivity was compared.", "properties": {"density": {"bar": "met", "least_change_taken_as_resolved": "12%"}, "Young's modulus": {"bar": "missed, with an error in a change of 21% (23% among films), against a bar of 11% and 64% for predicting no change", "least_change_taken_as_resolved": "26%"}, "refractive index": {"bar": "missed, with an error in a change of 4.1% among films, against a bar of 3.5% and 19% for predicting no change", "least_change_taken_as_resolved": "7%"}, "dielectric constant κ": {"bar": "missed, with an error in a change of 37% (45% among films), against a bar of 15% and 90% for predicting no change", "least_change_taken_as_resolved": "57%"}, "Tauc gap": {"bar": "missed, with an error in a change of 23%, against a bar of 9% and 39% for predicting no change", "least_change_taken_as_resolved": "26%"}, "mean bond length": {"bar": "missed, with an error in a change of 2.7% among films, against a bar of 2% and 22% for predicting no change", "least_change_taken_as_resolved": "4%"}, "mean coordination number": {"bar": "missed, with an error in a change of 13% (15% among films), against a bar of 10% and 69% for predicting no change", "least_change_taken_as_resolved": "17%"}}}, "atoms_in_the_cell": {"Hf": 29, "O": 66, "Zr": 4}, "density_g_per_cm3": 9.198, "youngs_modulus_gpa": 168.816, "mean_coordination": 6.636, "mean_bond_length_angstrom": 2.124, "formation_energy_ev_per_atom": -3.724, "static_dielectric_constant": 20.764, "refractive_index": 2.131, "tauc_gap_ev": 5.061, "bulk_modulus_gpa": 140.263, "shear_modulus_gpa": 64.959, "electronic_dielectric_constant": 4.405, "hse06_gap_between_levels_at_gamma_ev": 5.144, "failures": [], "structure_from_the_learned_potential": {"cubic_cell_side_angstrom": 10.616, "positions_angstrom": {"Hf": [[6.095, 10.18, 0.774], [10.5, 1.072, 7.391], [1.227, 9.071, 4.993], [7.888, 2.803, 2.198], [5.212, 7.075, 9.58], [4.026, 6.289, 1.944], [5.574, 9.285, 6.86], [0.479, 6.772, 7.939], [5.112, 2.626, 0.258], [9.743, 3.509, 9.893], [1.065, 8.22, 1.774], [3.673, 6.539, 6.64], [8.023, 3.513, 5.239], [10.572, 1.311, 4.18], [7.67, 5.702, 0.749], [8.603, 8.892, 2.841], [4.181, 8.661, 4.065], [3.351, 1.043, 6.564], [9.727, 0.202, 10.596], [3.326, 3.627, 3.651], [2.173, 2.212, 9.56], [5.079, 3.68, 7.081], [2.926, 9.491, 9.302], [2.468, 0.673, 1.787], [8.167, 8.774, 8.716], [6.966, 1.688, 8.266], [9.751, 6.625, 4.998], [5.414, 1.013, 3.63], [1.591, 3.918, 6.494]], "O": [[2.848, 7.768, 2.73], [10.359, 5.613, 3.509], [5.352, 5.629, 7.961], [6.839, 9.723, 2.541], [3.511, 4.614, 5.896], [8.041, 7.659, 4.405], [1.89, 0.478, 8.217], [0.871, 6.437, 1.017], [10.577, 8.162, 3.615], [9.098, 7.105, 8.002], [1.427, 10.241, 3.239], [4.739, 5.014, 3.344], [5.668, 3.172, 8.993], [8.287, 7.228, 1.745], [6.03, 4.462, 5.459], [2.664, 7.512, 5.26], [4.904, 8.958, 10.29], [7.59, 4.711, 3.329], [0.955, 0.984, 0.122], [6.613, 3.801, 0.998], [1.31, 2.146, 2.745], [4.01, 7.984, 8.047], [7.843, 9.709, 10.482], [8.172, 4.711, 9.491], [7.425, 3.545, 7.257], [8.993, 1.791, 8.811], [1.484, 8.204, 8.871], [5.646, 6.099, 0.736], [9.241, 0.222, 3.32], [9.376, 2.092, 5.963], [3.188, 2.819, 7.683], [9.536, 3.011, 3.557], [8.17, 5.584, 5.839], [9.836, 10.021, 8.67], [2.288, 5.629, 7.966], [2.529, 4.791, 2.043], [6.259, 1.427, 1.756], [3.985, 1.991, 4.76], [0.592, 2.902, 8.301], [3.568, 1.008, 10.521], [1.53, 4.008, 4.45], [1.422, 1.882, 5.99], [8.986, 1.904, 0.728], [5.555, 10.068, 4.973], [0.207, 7.844, 6.213], [7.285, 7.033, 9.783], [6.188, 1.039, 9.98], [0.027, 10.444, 5.763], [10.048, 9.298, 1.217], [9.258, 4.34, 1.21], [3.953, 2.261, 2.211], [0.107, 5.271, 6.424], [5.198, 7.516, 5.593], [0.098, 5.342, 9.341], [0.948, 3.515, 0.274], [3.014, 9.977, 5.448], [5.522, 1.725, 6.766], [5.391, 7.43, 3.036], [7.01, 2.202, 4.071], [3.404, 3.707, 10.243], [6.665, 7.819, 7.672], [4.206, 10.256, 2.589], [4.286, 10.412, 7.901], [7.206, 10.282, 7.643], [2.247, 9.444, 0.653], [3.424, 6.643, 10.546]], "Zr": [[1.925, 5.297, 10.311], [6.486, 6.081, 4.247], [7.544, 5.706, 7.859], [0.435, 4.179, 2.441]]}}, "structure_relaxed_by_dft": {"cubic_cell_side_angstrom": 10.6, "positions_angstrom": {"Hf": [[6.079, 10.168, 0.783], [10.485, 1.051, 7.38], [1.219, 9.059, 4.983], [7.886, 2.789, 2.195], [5.201, 7.053, 9.568], [4.015, 6.276, 1.942], [5.562, 9.259, 6.85], [0.475, 6.766, 7.928], [5.114, 2.63, 0.255], [9.726, 3.505, 9.875], [1.062, 8.211, 1.774], [3.671, 6.523, 6.626], [8.028, 3.513, 5.225], [10.572, 1.329, 4.175], [7.659, 5.684, 0.749], [8.582, 8.887, 2.84], [4.175, 8.652, 4.045], [3.345, 1.032, 6.548], [9.708, 0.201, 10.577], [3.315, 3.618, 3.648], [2.169, 2.211, 9.541], [5.064, 3.666, 7.058], [2.936, 9.481, 9.298], [2.473, 0.676, 1.785], [8.14, 8.752, 8.718], [6.954, 1.676, 8.25], [9.737, 6.634, 4.998], [5.426, 1.01, 3.626], [1.582, 3.908, 6.488]], "O": [[2.834, 7.751, 2.735], [10.321, 5.611, 3.506], [5.332, 5.613, 7.952], [6.817, 9.739, 2.572], [3.502, 4.602, 5.872], [8.025, 7.665, 4.412], [1.887, 0.474, 8.206], [0.865, 6.409, 1.041], [10.557, 8.149, 3.607], [9.077, 7.086, 8.003], [1.438, 10.217, 3.227], [4.727, 5.014, 3.35], [5.655, 3.153, 8.964], [8.251, 7.228, 1.751], [6.031, 4.465, 5.451], [2.645, 7.495, 5.264], [4.906, 8.942, 10.266], [7.566, 4.709, 3.289], [0.953, 0.973, 0.117], [6.62, 3.784, 0.978], [1.332, 2.154, 2.74], [4.011, 7.975, 8.027], [7.829, 9.688, 10.49], [8.15, 4.698, 9.468], [7.413, 3.523, 7.235], [8.982, 1.773, 8.806], [1.489, 8.184, 8.876], [5.635, 6.065, 0.735], [9.241, 0.242, 3.296], [9.384, 2.098, 5.951], [3.177, 2.816, 7.664], [9.524, 3.019, 3.552], [8.168, 5.57, 5.821], [9.813, 9.991, 8.658], [2.279, 5.621, 7.942], [2.532, 4.776, 2.037], [6.256, 1.428, 1.751], [3.975, 1.986, 4.752], [0.589, 2.891, 8.278], [3.568, 1.008, 10.502], [1.512, 3.996, 4.447], [1.427, 1.866, 5.979], [8.976, 1.907, 0.72], [5.54, 10.06, 4.977], [0.192, 7.857, 6.22], [7.268, 7.027, 9.779], [6.19, 1.039, 9.973], [0.023, 10.434, 5.747], [10.03, 9.279, 1.217], [9.247, 4.335, 1.201], [3.963, 2.262, 2.208], [0.106, 5.276, 6.415], [5.184, 7.504, 5.574], [0.092, 5.335, 9.334], [0.953, 3.5, 0.26], [3.009, 9.956, 5.435], [5.505, 1.714, 6.75], [5.38, 7.427, 3.012], [7.002, 2.207, 4.071], [3.402, 3.707, 10.229], [6.652, 7.786, 7.661], [4.205, 10.244, 2.579], [4.285, 10.4, 7.896], [7.181, 10.257, 7.643], [2.253, 9.431, 0.66], [3.415, 6.65, 10.532]], "Zr": [[1.926, 5.293, 10.297], [6.476, 6.078, 4.225], [7.526, 5.694, 7.832], [0.439, 4.199, 2.435]]}}, "run_times": ["melt and quench on the learned potential PET-MAD-S 1.6 (with VASP's single points, to correct its pressure), 6 runs (99 to 102 atoms): 5,259 to 8,254 s each on 4 vCPUs (AMD EPYC, Intel Xeon).", "r²SCAN+rVV10 relaxation in VASP, 6 runs (99 to 102 atoms): 268 to 2,338 s each on 16 vCPUs (AMD EPYC, Intel Xeon).", "r²SCAN response to a field in VASP, 4 runs (99 to 102 atoms): 855 to 1,982 s each on 16 vCPUs (AMD EPYC, Intel Xeon).", "r²SCAN+rVV10 force constants in VASP, 4 runs (99 to 102 atoms): 516 to 699 s each on 16 vCPUs (AMD EPYC, Intel Xeon).", "r²SCAN+rVV10 elastic constants in VASP, 6 runs (99 to 102 atoms): 824 to 1,376 s each on 16 vCPUs (AMD EPYC, Intel Xeon).", "HSE06 levels in VASP, 4 runs (99 to 102 atoms): 212 to 285 s each on 16 vCPUs (AMD EPYC, Intel Xeon).", "r²SCAN optical spectrum in VASP, 4 runs (99 to 102 atoms): 465 to 828 s each on 16 vCPUs (AMD EPYC, Intel Xeon)."]}